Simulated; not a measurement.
{"formula": "SrCa2Te3", "space_group": "Immm", "property": "dielectric response", "method": {"name": "r²SCAN perturbation theory for the field, and r²SCAN+rVV10 finite displacements for the vibrations, at 0 K", "program": "dft", "known_error": "In our tests against measurements, in r²SCAN, electronic permittivities of main-group and closed-shell compounds were typically 4% too high (65 crystals), and static ones under 20 were 4% off (85, mostly measured at room temperature)."}, "notes": ["The indices and the reflectance, at normal incidence, hold well below the gap and above the vibrations, and the polarisability is by Clausius and Mossotti's relation. A single permittivity is a mean over directions, and the single index and the reflectance follow from the mean electronic permittivity. The principal indices are listed lowest first, and the birefringence is their spread.", "Tensors have x along a and y in the plane of a and b, and a Born tensor is that of the atom at its site's listed position, with a row for each direction of the field. An element's sites are numbered in the structure's order.", "The listed frequencies are harmonic, at Γ and transverse, with each degenerate set given once. Stability away from Γ wasn't calculated.", "The values leave out spin–orbit coupling.", "The remaining notes are on the crystal's structure and ground state.", "The gap in r²SCAN+rVV10 is typically 20 to 30% too narrow, by our tests.", "With spin–orbit coupling a gap in r²SCAN+rVV10 is usually too narrow, so it needn't be nearer the real one than the gap without."], "values": {"static_permittivity": 11.1, "electronic_permittivity": 5.74, "ionic_permittivity": 5.4, "refractive_index": 2.4, "principal_refractive_indices": [2.395, 2.395, 2.396], "birefringence": 0.001, "reflectance_below_the_gap": 0.169, "electronic_polarisability_Å3_per_formula_unit": 29.5, "static_permittivity_tensor": [[11.0, 0, 0], [0, 11.5, 0], [0, 0, 10.9]], "electronic_permittivity_tensor": [[5.74, 0, 0], [0, 5.74, 0], [0, 0, 5.74]], "born_charges_e": [{"site": "Sr", "mean": 2.35, "tensor": [[2.29, 0, 0], [0, 2.32, 0], [0, 0, 2.44]]}, {"site": "Ca", "mean": 2.37, "tensor": [[2.41, 0, 0], [0, 2.37, 0], [0, 0, 2.33]]}, {"site": "Te1", "mean": -2.36, "tensor": [[-2.43, 0, 0], [0, -2.26, 0], [0, 0, -2.4]]}, {"site": "Te2", "mean": -2.36, "tensor": [[-2.33, 0, 0], [0, -2.4, 0], [0, 0, -2.35]]}], "infrared_active_frequencies_cm-1": [69, 76, 97, 117, 133, 143, 155, 157, 167], "permittivity_that_each_adds": [0.08, 0.12, 0.15, 0.17, 0.69, 1.79, 0.05, 1.47, 0.87], "other_optical_frequencies_cm-1": [76, 86, 104, 149, 149, 184], "highest_polar_longitudinal_frequency_cm-1": 212}, "structure": {"cell": {"a": 4.561, "b": 6.472, "c": 13.688}, "sites": [["Sr", "2a", 0, 0, 0], ["Ca", "4i", 0, 0, 0.3345], ["Te", "2d", 0.5, 0, 0.5], ["Te", "4j", 0.5, 0, 0.1738]], "relaxed_in": "r²SCAN+rVV10", "starting_structure": "a calculated one from the Alexandria database"}, "ground_state": {"method": "r²SCAN+rVV10", "program": "dft", "energy_above_hull_meV_per_atom": 11, "magnetic_order": "none"}, "notes_on_the_results": {"notes": ["Of the 5.40 that the ions add to the mean permittivity, 1.79 comes from the vibration at 143 cm⁻¹ (kinetic energy 74% Ca and 23% Te), 1.47 from that at 157 cm⁻¹ (78% Ca and 21% Te) and 0.87 from that at 167 cm⁻¹ (85% Ca and 11% Te). The lowest vibration that adds 0.1 or more is at 76 cm⁻¹ (79% Te and 19% Sr), and adds 0.12. The polar vibrations' mean frequency, weighted by what each adds and taken over inverse squares, is 141 cm⁻¹. That leaves out those under 76 cm⁻¹, which together add only 0.08.", "The lowest optical vibration's kinetic energy is 69% Te and 26% Sr, and the highest one's 97% Ca.", "The structure's symmetry forbids piezoelectricity."]}, "run_times": {"this_property": ["r²SCAN+rVV10 finite-difference Γ-point phonons with their ground state (6 atoms, 72 k-points): 28 s on 16 vCPUs (AMD EPYC).", "r²SCAN DFPT permittivity and Born charges with their ground state (6 atoms, 72 k-points, further k-points of its own for the field's response): 48 s on 4 vCPUs (AMD EPYC).", "Together these used 11 vCPU-minutes."]}}